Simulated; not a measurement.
{"formula": "K3PmTb2Te6", "space_group": "C2/m", "property": "band gap", "method": {"name": "HSE06, without phonons or spin–orbit coupling, but for the values that name the coupling", "program": "our DFT code", "known_error": "In our tests on six semiconductors with 4f electrons in the core, HSE06's gap was narrower than the measured one, mostly an edge of absorption, by 0.35 eV on average and by up to 0.6."}, "notes": ["HSE06's band edges were sought on its k-mesh, at points where the ground state's bands lie at or near their edges, and where its own levels pointed to a narrower gap. So a place that symmetry doesn't fix is usually taken from those bands, and is only rough.", "Real 4f levels can lie within the gap, and absorb light below it.", "Coordinates of k are in the reciprocal axes of the conventional cell.", "The remaining notes are on the crystal's structure and ground state.", "Pm and Tb are calculated as trivalent, with their 4f electrons held in the core, so those moments and levels are left out. Their PAW files are pslibrary's, regenerated with an added f projector that was set by agreement with VASP.", "The ground state's values with spin–orbit coupling are our DFT code's without it, plus the changes that VASP finds in r²SCAN, since our DFT code can't add it with our PAW files that hold 4f electrons in the core."], "caution": "The crystal's structure or ground state is in some doubt; see the notes after the results.", "values": {"band_gap_eV": 1.88, "gap_type": "indirect", "valence_top_at": "Γ", "conduction_bottom_at": "zone-boundary point k = (0.5, 0.5, −0.5)", "least_direct_gap_eV": 2.53, "least_direct_gap_at": "near k = (0, 0.84, 0)", "band_gap_with_spin_orbit_eV": 1.58, "least_direct_gap_with_spin_orbit_eV": 2.4}, "structure": {"cell": {"a": 7.79, "b": 13.493, "c": 8.511, "beta": 107.77}, "sites": [["K", "2a", 0, 0, 0], ["K", "4g", 0, 0.3351, 0], ["Pm", "2d", 0, 0.5, 0.5], ["Tb", "4h", 0, 0.1669, 0.5], ["Te", "4i", 0.2327, 0, 0.7135], ["Te", "8j", 0.2406, 0.3308, 0.7141]], "relaxed_in": "r²SCAN+rVV10", "starting_structure": "a calculated one from the Alexandria database"}, "ground_state": {"method": "r²SCAN+rVV10", "program": "our DFT code", "energy_above_hull_meV_per_atom": 1, "band_gap_eV": 1.52, "band_gap_with_spin_orbit_eV": 1.22, "magnetic_order_without_4f_moments": "none"}, "notes_on_the_results": {"notes": ["The gap with spin–orbit coupling is HSE06's, less the 0.30 eV that the coupling takes from the gap in VASP's r²SCAN on this structure. That is only an estimate, and may be too wide, since VASP's band edges weren't searched for. The least direct gap with it is estimated in the same way. The coupling can't be added in our DFT code, since our PAW files with 4f electrons in the core are only scalar-relativistic.", "The remaining notes are on the crystal's structure and ground state.", "The ground state's band edges weren't searched for again with spin–orbit coupling, so its gap with that may be too wide."]}, "run_times": {"this_property": ["Our DFT code, HSE06 single point with band energies (12 atoms, 3×3×3 k-mesh, bands at 8 k-points): 4.4 min on 16 vCPUs (Intel Xeon)."]}}